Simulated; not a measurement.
{"formula": "ZnS", "space_group": "P6_3mc", "property": "point defect", "of": {"defect": "S vacancy", "site": ["S", "2b", "1/3", "2/3", 0.4375]}, "method": {"name": "r²SCAN supercell at one k-point, searched from several starting structures in PBEsol, corrected for its size, and set against HSE06's band edges, with the energies of the states that are stable or nearly so from a larger supercell of 112 atoms", "program": "VASP 6.6.1, with our DFT code for the band edges and the permittivity, and pydefect 0.10.1 for the correction", "known_error": "Seven anion vacancies' levels were 0.6 eV from measured ones on average; formation energies were 0.5 eV off for Schottky and Frenkel pairs, nearly all in halides, and a like calculation of neutral oxygen vacancies was 0.8 eV off; those tests had no larger supercell."}, "notes": ["The remaining notes are on the crystal's structure and ground state.", "The gap in r²SCAN is typically 20 to 30% too narrow, by our tests."], "caution": "Some of these results are doubtful; see the notes after them.", "structure": {"cell": {"a": 3.809, "c": 12.466}, "sites": [["Zn", "2a", 0, 0, 0], ["Zn", "2b", "1/3", "2/3", 0.2499], ["S", "2a", 0, 0, 0.1871], ["S", "2b", "1/3", "2/3", 0.4375]], "relaxed_in": "r²SCAN", "starting_structure": "a measured one from the Crystallography Open Database"}, "values": {"host_band_gap_eV": 3.4, "stable_charges": [2, 0, -1, -2], "transition_levels": [{"charges": "+2/0", "above_valence_band_eV": 1.6, "below_conduction_band_eV": 1.8}, {"charges": "0/-1", "above_valence_band_eV": 3.0, "below_conduction_band_eV": 0.4}, {"charges": "-1/-2", "above_valence_band_eV": 3.05, "below_conduction_band_eV": 0.36}], "formation_energy_with_fermi_level_at_valence_band_top_eV": {"+2": -1.13, "+1": 0.86, "0": 2.07, "-1": 5.07, "-2": 8.12}, "formation_energy_with_fermi_level_in_mid_gap_eV": 2.07, "growth_for_these_energies": {"favours_the_defect": "most", "chemical_potentials_from_elements_at_0_K_eV": {"S": -1.96}, "in_equilibrium_with": ["elemental Zn"]}, "opposite_growth": {"chemical_potentials_from_elements_at_0_K_eV": {"S": 0.0}, "in_equilibrium_with": ["elemental S"], "adds_to_formation_energy_eV": 1.96}, "unpaired_electrons": {"+2": 0, "0": 0, "-1": 1, "-2": 0}, "capture_of_a_carrier": {"charge_before": 1, "captures": "hole", "zero_phonon_line_eV": 1.99, "relaxation_energy_eV": 1.19, "mean_phonon_energy_meV": 17, "huang_rhys_factor": 71.5, "classical_barrier_to_nonradiative_capture_eV": 0.14, "emission_peak_if_radiative_eV": 0.81, "emission_width_at_300_K_eV": 0.59}}, "ground_state": {"method": "r²SCAN", "program": "our DFT code", "energy_above_hull_meV_per_atom": 0, "magnetic_order": "none"}, "notes_on_the_results": {"notes": ["Charges from +2 to −2 were calculated, in a supercell of 56 atoms whose images lie 10.1 Å apart. There, at one mean-value k-point, away from Γ, VASP relaxed 26 defect structures with PBEsol, and then, with r²SCAN, the best at each charge that the defect held. A relaxation stops, often at its first step in the second functional, once it is predicted to gain under 4 meV more in the first or 8 meV in the second, and that gain is counted. One that runs out of steps may have up to 50 meV left. The size correction (after Kumagai and Oba) uses a static permittivity of 8.4 to 8.6 by axis. Each of two sites of S had its own search through the charges. The numbers here are for the site S2, on which the defect costs least in r²SCAN, to within 0.1 eV, in mid-gap.", "Aligned by the mean electrostatic potential, HSE06's valence-band top lies 0.46 eV below r²SCAN's, and its conduction-band bottom 0.20 eV above r²SCAN's, whose gap is 2.74 eV with the supercell's settings. Unless it is said below, a deep level stays put while those edges move, so its depth changes by that edge's shift.", "With r²SCAN, VASP also relaxed the states that are stable or nearly so in a larger supercell, of 112 atoms whose images lie 13.2 Å apart, and corrected them likewise. That changed their energies by −0.01 eV at +2, −0.01 eV at +1, +0.02 eV at 0, +0.04 eV at −1 and +0.07 eV at −2. The results include those changes, while the structures, the relaxation that follows a capture and any other state's energy are the first cell's. Counting from the valence-band top, the first cell alone gave (+2/0) at 1.59 eV; (0/−1) at 2.98 eV; (−1/−2) at 3.02 eV.", "The level (+2/0) takes more than one electron at once (negative U), and there the charge +1 lies 0.39 eV higher.", "At a charge of +2, its 4 nearest Zn (at first 2.33 Å away) move about 0.55 Å outwards. At a charge of 0, its 4 nearest Zn (at first 2.33 Å away) move by up to 0.5 Å outwards and 0.6 Å inwards. At a charge of −1, with one unpaired electron and 60% of the atoms' spin on four Zn, its 4 nearest Zn (at first 2.33 Å away) move about 0.45 Å inwards. At a charge of −2, its 4 nearest Zn (at first 2.33 Å away) move about 0.45 Å inwards.", "At a charge of +1 the defect can capture a hole from the valence-band top, which frees 1.99 eV. The atoms then move, by 7.2 amu^½ Å in mass-weighted distance, and give 1.19 eV to phonons, so the emission peaks at 0.81 eV. Of that relaxation, 0.18 eV is the correction for the cell's size, mostly for the ions' polarisation beyond it. The motion and its forces are only those within the cell. By the forces that set off that motion, the phonons' mean energy is 17 meV, and so the Huang–Rhys factor is 72. That makes the band 0.33 eV wide at half its height in the cold, and 0.59 eV at 300 K. The two states' parabolas cross 0.14 eV up, which is the classical barrier to capture without light. Any error in HSE06's gap passes into these energies. This capture is at the level (+2/+1), 1.99 eV above the valence-band top and 1.41 eV below the conduction-band bottom. That isn't among the levels above, since the state at a charge of +1 misses being stable by 0.39 eV where it comes nearest. In that state, with one unpaired electron and 36% of the atoms' spin on two Zn, its 4 nearest Zn (at first 2.33 Å away) move by up to 0.3 Å outwards. Stiff modes rule the phonons' mean energy, so the Huang–Rhys factor is a lower bound. In our tests in GaN, this method's emission peaks were 0.15 to 0.9 eV too low.", "The levels on the other site are only for information, and are from r²SCAN's energies in the first supercell, counted from HSE06's valence-band top. On S1 it costs 0.09 eV more in mid-gap, and has (+2/0) at 1.61 eV; (0/−1) at 2.85 eV; (−1/−2) at 2.93 eV.", "With the Fermi level less than 0.56 eV above the valence-band top its energy is below zero, so it would form until it had pushed the Fermi level back.", "The charge −1 is stable by only 0.02 eV, which is within this method's error, so it may not be stable at all. An element's sites are numbered in the order in which the structure lists them. HSE06 often makes so wide a gap too narrow, by a few tenths of an eV or, in the widest, by over 2 eV, so levels may lie further from one edge or both than is given, and one just inside the true gap may be missed. The edges' error also passes into the formation energies of charged states, and of those with a shallow or localised carrier.", "Another form of this crystal is 1 meV per atom lower, so this one may be unstable to a distortion that this supercell can't hold."]}, "run_times": {"this_property": ["Our DFT code, r²SCAN single point (8 atoms, 72 k-points): 7 s on 4 vCPUs (AMD EPYC).", "Our DFT code, HSE06 single point (8 atoms, 72 k-points): 16 s on 16 vCPUs (AMD EPYC).", "Our DFT code, r²SCAN single point with band energies (8 atoms, 192 k-points, bands at 4 k-points): 6 s on 4 vCPUs (AMD EPYC).", "Our DFT code, r²SCAN DFPT Γ-point phonons, permittivity and Born charges with their ground state (8 atoms, 147 k-points, further k-points of its own for the field's response): 23 s on 16 vCPUs (AMD EPYC).", "pydefect, finite-size charge corrections, 34 runs: 2 to 4 s each on 4 vCPUs, summing to 88 s.", "Its runs, timed or not, include those on the perfect crystal, and any on an element, but not those behind its hull of competing phases."]}}